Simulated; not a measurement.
{"formula": "PbWO4", "space_group": "I4_1/a", "property": "the cohesive energy", "method": {"name": "diffusion Monte Carlo on cohesion, starting from the crystal as relaxed in r²SCAN", "program": "QMCPACK 4.4.0; Quantum ESPRESSO 7.5", "as_run": ["QMCPACK calculated the energy by diffusion Monte Carlo, with the nodes of LDA's orbitals, for the structure that r²SCAN relaxed, and moved no atom."], "by_quantity": ["cohesive energy: diffusion Monte Carlo"], "in_general": "Fixed-node diffusion Monte Carlo on LDA's orbitals with ccECP pseudopotentials, extrapolated from two supercells and two time steps, without vibrations or spin–orbit coupling. In our tests this set-up missed twelve simple crystals' measurements without zero-point energy (Goldzak et al., 2022) by 0.05 eV per atom on average and 0.12 at most. r²SCAN's average was 0.06. This set-up missed some compounds of Ti or later groups' metals by up to 0.8. Quantum ESPRESSO gives the crystal's orbitals and size corrections, and QMCPACK its energy. The free atoms are QMCPACK's on PySCF's orbitals, or PySCF's alone for H, Li, Be, Na and Mg. Our own scripts extrapolate the energies.", "caveats": ["In our tests, compounds of Nb, Mo, Rh, Pd, W and Pt were bound too weakly, by up to 1.5 eV for each such atom, so the cohesive energy of PbWO₄ may be up to 0.25 eV per atom too low, beyond its error.", "In our tests, compounds of Ga, Ge, In, Sn, Pb and Bi, whose pseudopotentials have the outer d shell in the core, were bound from 0.5 eV too strongly to 1.2 too weakly for each such atom, so the cohesive energy of PbWO₄ may be off by up to 0.20 eV per atom, beyond its error.", "Spin–orbit coupling, which is left out, lowers the free atoms by about 0.30 eV per atom, by measured or calculated levels, so the cohesive energy of PbWO₄ is too high by up to about that much, here and in a functional alike.", "The error is that of the walks' statistics and of the extrapolation from two supercells to an endless crystal, with an allowance for the fixed nodes and the pseudopotentials. That allowance, 0.06 eV per atom, mostly cancels between two forms of one formula. But a run scatters by about 0.02, or about its statistical error where that is larger, and such scatter doesn't cancel."]}, "notes": ["QMCPACK calculated the energy by diffusion Monte Carlo, with the nodes of LDA's orbitals, for the structure that r²SCAN relaxed, and moved no atom.", "The error is that of the walks' statistics and of the extrapolation from two supercells to an endless crystal, with an allowance for the fixed nodes and the pseudopotentials. That allowance, 0.06 eV per atom, mostly cancels between two forms of one formula. But a run scatters by about 0.02, or about its statistical error where that is larger, and such scatter doesn't cancel. The statistical error is a chosen aim, which longer walks would lower."], "caution": "Some of these results are doubtful; see the notes after them.", "values": {"cohesive_energy_by_diffusion_Monte_Carlo_in_eV_per_atom": 5.67, "correction_by_diffusion_Monte_Carlo_to_the_cohesive_energy_in_eV_per_atom": null}, "structure": {"origin_choice": 2, "cell": {"a": 5.482, "c": 12.029}, "sites": [["Pb", "4a", 0, 0.25, 0.125], ["W", "4b", 0, 0.25, 0.625], ["O", "16f", 0.1412, 0.0182, 0.7073]], "relaxed_in": "r²SCAN", "starting_structure": "a measured one from the Crystallography Open Database"}, "notes_on_the_results": {"notes": ["Cohesive energy by diffusion Monte Carlo: 5.67 ± 0.08 eV per atom, from free atoms with the same pseudopotentials, without zero-point motion.", "r²SCAN itself gives 5.78 eV per atom. The difference, −0.11, doesn't count as a correction, since this set-up may have a larger error for such a compound.", "The walks were in supercells of 12 and 36 atoms at a time step of 0.025 Ha⁻¹, and in the smaller at 0.05 too. Their cohesive energies were first corrected in LDA, by +0.024 and +0.022 eV per atom for their k-points, and by −0.567 and −0.189 for their size, after Kwee, Zhang and Krakauer (2008). The extrapolation to an endless crystal then changes the larger's by +0.037, and that to no time step by −0.096. The walks' statistics alone give an error of 0.029. In our tests, compounds of Nb, Mo, Rh, Pd, W and Pt were bound too weakly, by up to 1.5 eV for each such atom, so the cohesive energy of PbWO₄ may be up to 0.25 eV per atom too low, beyond its error. In our tests, compounds of Ga, Ge, In, Sn, Pb and Bi, whose pseudopotentials have the outer d shell in the core, were bound from 0.5 eV too strongly to 1.2 too weakly for each such atom, so the cohesive energy of PbWO₄ may be off by up to 0.20 eV per atom, beyond its error. Spin–orbit coupling, which is left out, lowers the free atoms by about 0.30 eV per atom, by measured or calculated levels, so the cohesive energy of PbWO₄ is too high by up to about that much, here and in a functional alike."], "on_the_method": {"uncertainty_of_the_calculation": {"cohesive energy": "0.08 eV per atom"}}}, "run_times": {"this_calculation": ["Quantum ESPRESSO, LDA ground states without and with the KZK finite-size correction (12 atoms, 4×4×4 k-mesh, 420 Ry cutoff): 13 min on 16 vCPUs (AMD EPYC)."]}}